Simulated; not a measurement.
{"formula": "ZnGaAlS4", "space_group": "I-4", "property": "band gap", "method": {"name": "HSE06, without phonons or spin–orbit coupling, but for the values that name the coupling", "program": "dft"}, "values": {"band_gap_eV": 4.08, "gap_type": "direct", "valence_top_at": "Γ", "conduction_bottom_at": "Γ", "least_direct_gap_eV": 4.08, "band_gap_with_spin_orbit_eV": 4.06}, "structure": {"cell": {"a": 5.311, "c": 10.383}, "sites": [["Zn", "2a", 0, 0, 0], ["Ga", "2c", 0, 0.5, 0.25], ["Al", "2b", 0, 0, 0.5], ["S", "8g", 0.2406, 0.2466, 0.6284]], "relaxed_in": "r²SCAN", "starting_structure": "a calculated one from the Materials Project"}, "ground_state": {"method": "r²SCAN", "program": "dft", "energy_above_hull_meV_per_atom": 3, "band_gap_eV": 3.5, "magnetic_order": "none"}, "notes_on_the_results": {"notes": ["The gap with spin–orbit coupling is HSE06's, less the 0.02 eV that the coupling takes from the gap in r²SCAN on this structure."], "on_the_method": {"known_error": "In our tests on crystals other than halides to which it gave 4 to 6 eV, HSE06 missed 14 measured band gaps by 0.4 eV on average, nearly always too narrow, and 28 edges of absorption by as much, either way."}}, "run_times": {"this_property": ["HSE06 single point with band energies (7 atoms, 32 k-points, bands at 3 k-points): 14 s on 16 vCPUs (AMD EPYC).", "r²SCAN+SOC single point with band energies (7 atoms, 75 k-points, with a search for the band edges over many further k-points): 16 s on 16 vCPUs (AMD EPYC).", "Together these used 8.0 vCPU-minutes.", "Of these, the runs added for a study of the band edges with spin–orbit coupling (methods run: r²SCAN+SOC) used 4.3 vCPU-minutes.", "A calculation may also rest on runs that weren't added for it."]}}